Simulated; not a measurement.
{"property": "migration barrier, by several methods", "host": "ZrO2", "host_structure": "monoclinic", "defect": "interstitial Fe", "charge": 0, "unpaired_electrons": 2, "definition": "The highest point of the lowest path that was found on which the guest can travel without end in at least one direction, counted from the defect's lowest form (a form is a relaxed local minimum), at a fixed charge and spin. As for diffusion in equilibrium, the path needn't pass through that form, though a guest that starts there has to get out of it first. The guest may take a host atom's site while that atom stays beside it (within 3.3 Å for the lowest form, unless the path has a lower one, and about 4.7 Å on the way, or 0.3 Å more in the larger cell). It leaves out the energy to form the defect, and any trapping at others. That path is r²SCAN's, for travel within the (1 0 0) plane. A rough first look in r²SCAN tried the charges +3, +2, +1 and 0. This one was taken as the lowest of those over part of the gap. It needn't be the stable one at a given Fermi level.", "in_every_method": "The structures are r²SCAN's, in fixed supercells on the host's r²SCAN lattice, and the other methods' values are at those. A method shares the doubts of those that it builds on. There is no zero-point, thermal or spin–orbit term, and the two functionals have no added dispersion term. The number of unpaired electrons is held.", "check_against_measurements": "The only measured barriers of interstitials in oxides were of H, Li and He in TiO₂, SnO₂ and In₂O₃. The methods agreed far better with each other than with those. The search can miss a lower form or path, which no later method would mend, and a measured barrier can include trapping or be along a harder direction.", "methods": [{"method": "r²SCAN", "program": "dft", "how": "Plane-wave PAW DFT, on the host's r²SCAN lattice, with the supercell fixed and all atoms free. Forms were relaxed from many starts and joined by climbing-image elastic bands, in r²SCAN at 420 eV, in 96 sites with one mean-value k-point. The search then went on from its low forms and hops in 240 sites with the Γ point. In all it took 121 relaxations and 60 bands in r²SCAN. r²SCAN's barrier is from single points on the deciding structures, at 520 eV with one mean-value k-point. Those runs were made earlier, and aren't among the times below.", "known_error": "It missed 5 measured barriers in oxides by 0.42 eV on average (at worst 1.16 too low).", "barrier_eV": 2.19}, {"method": "HSE06", "program": "dft", "how": "r²SCAN's value, plus the change from r²SCAN to HSE06 in self-consistent single points, in 96 sites at 520 eV with one mean-value k-point.", "known_error": "It missed 5 measured barriers in oxides by 0.44 eV on average (at worst 1.17 too low).", "barrier_eV": 2.26}, {"method": "RPA+ on r²SCAN's orbitals", "program": "dft", "how": "r²SCAN's value, plus the change from r²SCAN to exact exchange with random-phase correlation and a local short-range correction, evaluated once on r²SCAN's orbitals. That is for the whole cell of 96 sites at 500 eV, without the cores' correlation, at the one k-point (½, ½, 0).", "known_error": "It missed 5 measured barriers in oxides by 0.47 eV on average (at worst 1.16 too low). Another k-point moved its change by up to 0.24 eV in a test with a small gap, and by 0.03 or less in four others.", "barrier_eV": 2.34, "each_run_with_its_scf": ["41.9 minutes on 32 vCPUs, with 33 GiB", "39.9 minutes on 32 vCPUs, with 33 GiB"]}, {"method": "RPA+ on HSE06's orbitals", "program": "dft", "how": "HSE06's value, plus the change from HSE06 to exact exchange with random-phase correlation and a local short-range correction, evaluated once on HSE06's orbitals. That is for the whole cell of 96 sites at 500 eV, without the cores' correlation, at the one k-point (½, ½, 0).", "known_error": "It missed 5 measured barriers in oxides by 0.47 eV on average (at worst 1.16 too low). Other k-points moved its change by up to 0.05 eV in five hops in Si and Ge.", "barrier_eV": 2.28, "each_run_with_its_scf": ["63.0 minutes on 60 vCPUs, with 48 GiB", "61.7 minutes on 60 vCPUs, with 48 GiB"]}, {"method": "CCSD(T) embedded in RPA+", "program": "dft", "how": "The value in RPA+ on HSE06's orbitals, plus the change when coupled cluster with singles, doubles and perturbative triples replaces it for 56 electrons on and around 1 Fe and 5 O, in the same cell and at the same k-point. It keeps about 8 to 11 virtual natural orbitals for each occupied one, with an MP2 correction for more. The rest of the crystal stays in RPA+.", "known_error": "It missed 5 measured barriers in oxides by 0.46 eV on average (at worst 1.13 too low). A larger region or more virtual orbitals moved it by up to 0.03 eV in five simple closed-shell hops.", "doubts": ["Some of these results are doubtful; see the notes after them."], "barrier_eV": 2.19, "each_run_with_its_scf_and_rpa": ["116.3 minutes on 60 vCPUs, with 83 GiB", "109.6 minutes on 60 vCPUs, with 84 GiB"], "notes_on_the_results": {"doubts": ["The region's orbitals weren't clearly set apart from the rest in both structures, so the two regions may not be alike.", "The program warned of embedding_open_shell_cut, as given below."]}}], "warnings_in_those_runs": {"correlation_precision": "With these settings, the correlated method runs partly below double precision.", "embedding_open_shell_cut": "Energy differences, such as spin gaps, can be wrong by several tenths of an eV."}, "structures": {"about": "r²SCAN's places in the smaller cell, in Å, of the atoms near the change, at the minimum and then at the saddle, where like atoms are paired by nearness. The saddle needn't lie beside the minimum, so the arrows needn't show a single hop, and an atom's periodic image may be nearer to the guest than the place that is shown. A star marks CCSD(T)'s region.", "unit_cell_ang": [[5.154, 0.0, 0.0], [0.0, 5.226, 0.0], [-0.872, 0.0, 5.259]], "supercell_ang": [[-1.744, 0.0, 10.518], [9.436, 0.0, 5.259], [-0.872, 10.451, 5.259]], "atoms": ["Fe* 0.00 0.00 0.00 → 0.19 -1.20 -0.96", "O* -0.61 -0.62 -2.27 → -0.78 -0.49 -2.39", "O* 1.68 -1.00 -0.64 → 2.00 -0.82 -0.70", "O* -0.67 1.24 1.38 → -0.52 1.08 1.25", "O* -1.16 -1.59 0.41 → -1.18 -1.61 0.42", "O* -0.12 -3.24 -1.32 → -0.15 -3.22 -1.28", "O -0.14 1.88 -1.25 → -0.10 2.10 -1.37", "Zr 0.64 -2.66 0.60 → 0.62 -2.75 0.81", "Zr 1.20 0.51 -2.16 → 1.09 0.68 -2.18", "Zr -1.85 -2.14 -1.61 → -1.99 -2.18 -1.61", "O 1.22 -1.06 1.95 → 1.31 -1.11 2.00", "Zr -2.39 0.07 1.07 → -2.28 0.05 1.02", "Zr 0.71 2.63 0.56 → 0.64 2.67 0.60", "O 2.38 1.60 -0.50 → 2.23 1.65 -0.40", "Zr 2.82 0.08 0.98 → 2.90 0.08 1.01", "O 2.20 -1.07 -3.29 → 2.18 -1.05 -3.31", "O 2.23 -3.72 -0.41 → 2.19 -3.68 -0.34", "O 1.78 1.61 2.22 → 1.79 1.61 2.21", "Zr 0.18 0.49 3.24 → 0.22 0.48 3.20"]}, "run_times": ["r²SCAN single point, in the DFT code, 2 runs (97 atoms): 21 to 38 s each on 16 vCPUs (AMD EPYC).", "HSE06 single point, in the DFT code, 2 runs (97 atoms): 208 to 282 s each on 16 vCPUs (AMD EPYC).", "RPA+ single point on r²SCAN's orbitals, in the DFT code, 2 runs (97 atoms): 2,393 to 2,514 s each on 32 vCPUs (AMD EPYC).", "RPA+ single point on HSE06's orbitals, in the DFT code, 2 runs (97 atoms): 3,704 to 3,780 s each on 60 vCPUs (Intel Xeon).", "CCSD(T) within RPA+ single point on HSE06's orbitals, in the DFT code, 3 runs (97 atoms): 6,578 to 7,294 s each on 60 vCPUs (Intel Xeon)."]}